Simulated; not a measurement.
{"formula": "SiC", "crystal": "4H-SiC", "space_group": "P6_3mc", "property": "how much a point defect lowers the lattice thermal conductivity", "of": {"defect": "Ge on C's site", "site": "2b (0.3333, 0.6667, 0.4381)", "charge": 2, "unpaired_electrons": 2, "guest's_distance_from_that_site_in_r²SCAN_Å": 0.05, "masses_amu": {"Ge": 72.6, "C": 12.0}, "1e20_per_cm3_as_percent_of_the_atoms": 0.1}, "series": ["Defects on C's site in 4H-SiC, at a charge of +2, as scatterers of heat", "Ge on C's site in 4H-SiC, at each charge, as a scatterer of heat", "Ge on C's site in different crystals, at a charge of +2, as a scatterer of heat"], "method": {"programs": "VASP 6.6.1 for the forces, phono3py 4.13 for three-phonon scattering and the Boltzmann equation, FourPhonon 1.3 for four-phonon scattering, and our own scripts for the sum over the three lowest branches, isotope scattering (by Tamura's formula), relaxations, force constants and T-matrix", "steps": ["The defect's spin and starting structure were taken from a separate search of ours in VASP, among several structures.", "It was relaxed in r²SCAN in supercells of 72 and 256 sites, and from r²SCAN's structure in HSE06 and in PBEsol in 72, each at that method's own lattice constants, in a uniform background charge, with its spin held. Since one k-point can distort a defect in the small supercell, r²SCAN relaxed it there with 3 symmetric ones, and the force that one alone then leaves was taken out of the other two methods' relaxations. Its distances and stretching constants are given for the large supercell in r²SCAN, and for the small one in the other two. ", "In each of those, force constants were calculated for the guest and its first neighbours, and for any far-moved or spin-bearing atoms and their neighbours, by moves of ±0.02 Å, with symmetry used for equivalent atoms. In r²SCAN's small supercell that was done for the nearest 17 atoms, out to about the second neighbours, and every method takes the outer ones' part from there. HSE06 and PBEsol take the change from the small supercell to the large one from r²SCAN. Further out, to about 8 Å, the change in the force constants comes from the defect's strain and the pure crystal's third-order constants.", "Each phonon's rate of scattering is the T-matrix's, which holds to all orders for one defect in an endless crystal (after Mingo and others, 2010). It's averaged over the defect's orientations, multiplied by the concentration, and added to the phonon's other rates. A rate that is given for a frequency is a weighted mean over the phonons within about 12% of it, each scaled to it as the fourth power (or within about 20% and as the square, for the pure crystal's). So near a sharp resonance it can be far from the rate at that very frequency. Mass and bonds interfere, so their separate parts don't add up to the whole. A resonance here is a frequency at which one scattering channel's phase shift rises through an odd multiple of π/2, where that channel scatters as strongly as it can. It may be sharp or very broad, and is counted only if the shift goes on by at least 0.1π before it falls back. The shifts are found with the crystal's spectrum smoothed over about 0.2% of its highest frequency, so a resonance that needs a sharper feature of that spectrum, such as a flat band's edge, isn't counted. In 200 tests on coarser grids of frequencies and wavevectors, 96% gave the same result within 3%. In the others the lowest resonance moved by up to 60%, or was found on only one grid.", "The pure crystal was relaxed in each method, at 0 K and with no thermal expansion. HSE06's was relaxed in r²SCAN with the hybrid's change in the forces and stress added, as found in a supercell of 72 atoms.", "Its harmonic force constants come from moving each atom by ±0.02 Å, in r²SCAN in a supercell of 256 atoms. HSE06's and PBEsol's are those, plus the method's own difference from r²SCAN in 72 atoms. Each supercell has one k-point, away from Γ, and a cutoff of 420 eV. The dipoles' long-range part has VASP's Born charges in PBEsol, and the electronic permittivity in r²SCAN from our DFT code. It's multiplied by 1.02 in HSE06 and 0.92 in PBEsol, as fitted to their distant force constants.", "Its third- and fourth-order constants were fitted to the forces in small, randomly shaken supercells, in r²SCAN and in PBEsol. HSE06 has no fit of its own. It takes r²SCAN's, with the third order multiplied by 1.03, the ratio of the two methods' cubic forces in one shaken supercell.", "The conductivity is the lattice's alone, with three-phonon, four-phonon and natural isotope scattering, and is a mean over directions unless one is named. Relaxation times were summed over a mesh of 3,703 wavevectors, except in the three lowest branches, which our own script summed over 6,000 distinct ones that crowd towards Γ. There the three- and four-phonon rates are interpolated, with the three-phonon ones near Γ calculated on meshes two and four times as fine. For longer waves than were calculated, both are taken to fall as the square of the frequency. What the full solution of the Boltzmann equation adds to the relaxation times' result was taken from a mesh of 1,125 wavevectors, and the tunnelling between branches was added."], "known_error": "This method missed our pass mark against measurements at 300 K. For 11 impurities that give few free carriers, r²SCAN's added thermal resistivity is typically off by a factor of 1.6, either way, where the mark was 1.5. The worst three are off by 2.5 to 3, and the conductivity itself typically by 22%. Of 21 pairs of their samples that differ clearly, 15 are in the right order. A twelfth impurity gave no result. It's much worse for dopants that give free carriers. For five in Si, 3C-SiC and GaN, the measured added resistivity is typically four times r²SCAN's, and can be far more, probably because the carriers' own scattering is left out. So these values aren't those of a crystal with that many free carriers. The change in the force constants is cut off beyond the nearest atoms, in every method alike. Against r²SCAN's own forces for a frozen sound wave, on ten dopants, that put the bonds' part of the scattering off by about 10% in the middle of the acoustic band, and by a typical factor of 1.5 (2.7 at worst) at the lowest frequencies tested, either way. Against published calculations of 12 defects, r²SCAN's added resistivity is within 40% for nine. For three shallow dopants it's about two to four times smaller than theirs, which we haven't explained."}, "results": {"r²SCAN": {"mean_conductivity_at_300_K_without_free_carriers_W_per_m_K": {"pure": 412, "1e17 per cm³": 407, "1e18 per cm³": 375, "1e19 per cm³": 269, "1e20 per cm³": 121, "1e21 per cm³": 36.8}, "defects_per_cm3_that_lower_it_by": {"a tenth": 1.2e+18, "half": 2.6e+19}, "with_1e20_defects_per_cm3": {"fall_at_300_K_percent": 71, "added_thermal_resistivity_at_300_K_m_K_per_kW": 5.8, "conductivity_at_300_K_with_part_of_the_scattering_W_per_m_K": {"the change of mass alone": 189, "the change of the bonds alone": 146}, "other_conductivities_W_per_m_K": {"across c, at 300 K": {"pure": 438, "with_defects": 124}, "along c, at 300 K": {"pure": 361, "with_defects": 115}, "at 200 K": {"pure": 898, "with_defects": 182}, "at 400 K": {"pure": 260, "with_defects": 94.8}, "at 600 K": {"pure": 150, "with_defects": 69.0}, "with boundaries that limit free paths to 20 nm, at 300 K": {"pure": 32.1, "with_defects": 21.5}, "with boundaries that limit free paths to 100 nm, at 300 K": {"pure": 93.8, "with_defects": 39.7}, "with boundaries that limit free paths to 1000 nm, at 300 K": {"pure": 233, "with_defects": 61.3}}, "below_which_half_of_the_heat_is_carried_by_relaxation_times_at_300_K": {"frequency_THz": {"pure": 5.1}, "free_path_nm": {"pure": 700}}, "mean_scattering_rates_of_phonons_at_300_K_per_ns": {"2 THz": {"by_their_mass_alone": 0.38}, "3 THz": {"by_their_mass_alone": 2.4, "in_the_pure_crystal": 6.6}, "4 THz": {"by_their_mass_alone": 11, "in_the_pure_crystal": 6.6}, "6 THz": {"by_their_mass_alone": 180, "in_the_pure_crystal": 22}, "8 THz": {"in_the_pure_crystal": 30}, "12 THz": {"by_their_mass_alone": 62, "in_the_pure_crystal": 100}}}, "lowest_resonance": {"frequency_THz": 4.5}, "the_guest's_neighbours": [{"to": "1 Si", "distance_Å": 2.19, "stretching_constant_eV_per_Å2": 16.5}, {"to": "2 Si", "distance_Å": 2.24, "stretching_constant_eV_per_Å2": 9.8}, {"to": "1 Si", "distance_Å": 2.23, "stretching_constant_eV_per_Å2": 10.8}], "C's_neighbours_in_the_pure_crystal": [{"to": "3 Si", "distance_Å": 1.88, "stretching_constant_eV_per_Å2": 10.3}, {"to": "1 Si", "distance_Å": 1.89, "stretching_constant_eV_per_Å2": 9.6}], "principal_stiffnesses_against_moving_that_atom_alone_eV_per_Å2": {"Ge": [16.6, 16.9, 24.1], "C in the pure crystal": [25.0, 25.5, 25.5]}}, "HSE06": {"mean_conductivity_at_300_K_without_free_carriers_W_per_m_K": {"pure": 454, "1e17 per cm³": 440, "1e18 per cm³": 377, "1e19 per cm³": 224, "1e20 per cm³": 73.8, "1e21 per cm³": 16.9}, "defects_per_cm3_that_lower_it_by": {"a tenth": 4.5e+17, "half": 9.6e+18}, "with_1e20_defects_per_cm3": {"fall_at_300_K_percent": 84, "added_thermal_resistivity_at_300_K_m_K_per_kW": 11, "conductivity_at_300_K_with_part_of_the_scattering_W_per_m_K": {"the change of mass alone": 200, "the change of the bonds alone": 81.2}, "other_conductivities_W_per_m_K": {"across c, at 300 K": {"pure": 482, "with_defects": 78.3}, "along c, at 300 K": {"pure": 396, "with_defects": 64.8}, "at 200 K": {"pure": 973, "with_defects": 88.7}, "at 400 K": {"pure": 287, "with_defects": 65.1}, "at 600 K": {"pure": 165, "with_defects": 53.2}, "with boundaries that limit free paths to 20 nm, at 300 K": {"pure": 33.0, "with_defects": 21.9}, "with boundaries that limit free paths to 100 nm, at 300 K": {"pure": 98.2, "with_defects": 39.5}, "with boundaries that limit free paths to 1000 nm, at 300 K": {"pure": 251, "with_defects": 52.2}}, "below_which_half_of_the_heat_is_carried_by_relaxation_times_at_300_K": {"frequency_THz": {"pure": 5.1}, "free_path_nm": {"pure": 820}}, "mean_scattering_rates_of_phonons_at_300_K_per_ns": {"2 THz": {"by_their_mass_alone": 0.38, "in_the_pure_crystal": 1.8}, "3 THz": {"by_their_mass_alone": 2.4, "in_the_pure_crystal": 6.0}, "4 THz": {"by_their_mass_alone": 11, "in_the_pure_crystal": 5.9}, "6 THz": {"by_their_mass_alone": 180, "in_the_pure_crystal": 20}, "8 THz": {"in_the_pure_crystal": 30}, "12 THz": {"by_their_mass_alone": 61, "in_the_pure_crystal": 91}}}, "lowest_resonance": {"frequency_THz": 2.2}, "the_guest's_neighbours": [{"to": "1 Si", "distance_Å": 2.18, "stretching_constant_eV_per_Å2": 16.1}, {"to": "1 Si", "distance_Å": 2.23, "stretching_constant_eV_per_Å2": 9.8}, {"to": "1 Si", "distance_Å": 2.24, "stretching_constant_eV_per_Å2": 11.5}, {"to": "1 Si", "distance_Å": 2.28, "stretching_constant_eV_per_Å2": 9.5}], "C's_neighbours_in_the_pure_crystal": [{"to": "3 Si", "distance_Å": 1.88, "stretching_constant_eV_per_Å2": 10.8}, {"to": "1 Si", "distance_Å": 1.89, "stretching_constant_eV_per_Å2": 10.1}], "principal_stiffnesses_against_moving_that_atom_alone_eV_per_Å2": {"Ge": [13.2, 16.5, 27.7], "C in the pure crystal": [25.8, 26.3, 26.3]}}, "PBEsol": {"mean_conductivity_at_300_K_without_free_carriers_W_per_m_K": {"pure": 415, "1e17 per cm³": 406, "1e18 per cm³": 354, "1e19 per cm³": 221, "1e20 per cm³": 81.6, "1e21 per cm³": 21.2}, "defects_per_cm3_that_lower_it_by": {"a tenth": 5.9e+17, "half": 1.2e+19}, "with_1e20_defects_per_cm3": {"fall_at_300_K_percent": 80, "added_thermal_resistivity_at_300_K_m_K_per_kW": 9.8, "conductivity_at_300_K_with_part_of_the_scattering_W_per_m_K": {"the change of mass alone": 184, "the change of the bonds alone": 89.4}, "other_conductivities_W_per_m_K": {"across c, at 300 K": {"pure": 440, "with_defects": 86.1}, "along c, at 300 K": {"pure": 363, "with_defects": 72.6}, "at 200 K": {"pure": 888, "with_defects": 107}, "at 400 K": {"pure": 262, "with_defects": 68.8}, "at 600 K": {"pure": 151, "with_defects": 53.9}, "with boundaries that limit free paths to 20 nm, at 300 K": {"pure": 31.6, "with_defects": 20.8}, "with boundaries that limit free paths to 100 nm, at 300 K": {"pure": 92.0, "with_defects": 36.8}, "with boundaries that limit free paths to 1000 nm, at 300 K": {"pure": 230, "with_defects": 50.0}}, "below_which_half_of_the_heat_is_carried_by_relaxation_times_at_300_K": {"frequency_THz": {"pure": 4.9}, "free_path_nm": {"pure": 850}}, "mean_scattering_rates_of_phonons_at_300_K_per_ns": {"2 THz": {"by_their_mass_alone": 0.45, "in_the_pure_crystal": 2.2}, "3 THz": {"by_their_mass_alone": 2.9, "in_the_pure_crystal": 6.0}, "4 THz": {"by_their_mass_alone": 14, "in_the_pure_crystal": 5.8}, "8 THz": {"by_their_mass_alone": 88}, "12 THz": {"by_their_mass_alone": 65, "in_the_pure_crystal": 100}}}, "lowest_resonance": {"frequency_THz": 3.0}, "the_guest's_neighbours": [{"to": "1 Si", "distance_Å": 2.21, "stretching_constant_eV_per_Å2": 11.7}, {"to": "1 Si", "distance_Å": 2.23, "stretching_constant_eV_per_Å2": 10.5}, {"to": "1 Si", "distance_Å": 2.24, "stretching_constant_eV_per_Å2": 11.5}, {"to": "1 Si", "distance_Å": 2.24, "stretching_constant_eV_per_Å2": 8.6}], "C's_neighbours_in_the_pure_crystal": [{"to": "3 Si", "distance_Å": 1.88, "stretching_constant_eV_per_Å2": 10.4}, {"to": "1 Si", "distance_Å": 1.9, "stretching_constant_eV_per_Å2": 9.7}], "principal_stiffnesses_against_moving_that_atom_alone_eV_per_Å2": {"Ge": [15.0, 16.3, 22.1], "C in the pure crystal": [23.9, 24.5, 24.5]}}}, "structure": {"host": {"cell_in_Å": {"r²SCAN": {"a": 3.076, "c": 10.071}, "HSE06": {"a": 3.069, "c": 10.048}, "PBEsol": {"a": 3.079, "c": 10.08}}, "sites_in_r²SCAN": [["Si", "2a", 0.0, 0.0, 0.0], ["Si", "2b", 0.3333, 0.6667, 0.25], ["C", "2a", 0.0, 0.0, 0.1874], ["C", "2b", 0.3333, 0.6667, 0.4381]], "starting_structure": "a calculated one from the Alexandria database"}, "the_guest's_place_in_r²SCAN_as_fractions_of_the_cell": [0.334, 0.668, 0.433], "nearby_atoms_in_r²SCAN_in_Å_from_the_guest_with_x_along_a_and_y_in_the_plane_of_a_and_b": [["Ge", 0.0, 0.0, 0.0], ["Si", 0.0, -0.01, -2.19], ["Si", -1.8, 1.04, 0.82], ["Si", 1.8, 1.04, 0.82], ["Si", 0.01, -2.09, 0.81], ["C", -1.56, 2.7, 0.04], ["C", 1.56, -2.7, 0.04], ["C", 3.12, 0.0, 0.04], ["C", 1.56, 2.7, 0.04], ["C", -3.12, 0.0, 0.04], ["C", -1.56, -2.7, 0.04], ["C", -1.58, 0.91, -2.56], ["C", 1.58, 0.91, -2.56], ["C", 0.0, -1.83, -2.57], ["C", 0.0, -1.81, 2.63], ["C", -1.57, 0.91, 2.64], ["C", 1.57, 0.91, 2.64]]}, "notes": {"on all the methods": ["These values are for this defect alone, spread at random, with no clusters or precipitates. The higher concentrations may be far more than the crystal can dissolve.", "A charged defect comes with free carriers or with other defects that balance its charge, and their own scattering is left out, as is any heat that carriers conduct. For a shallow dopant, the free carriers can scatter more than the dopant does.", "The charge's pull on the ions is included only within the supercell. In 16 tests in r²SCAN, carrying it on to 11 Å by Coulomb's law typically raised the added resistivity by about 10% (from −4 to +21%), so it's probably a little low here, unless other charges screen that pull. The rates at the lowest frequencies typically rose by half, and at most nearly threefold, while some others fell. In 56 more tests it moved the lowest resonance by over 10% in about a tenth, and at most by a factor of two.", "Scattering by the defect's spin, or by its hopping between equivalent distortions, is left out.", "In r²SCAN the defect has less symmetry in the small supercell than in the large one. So where HSE06 and PBEsol split neighbours or stiffnesses that are alike in r²SCAN, that's probably their small supercell's doing.", "Spin–orbit coupling is left out.", "In r²SCAN, the added resistivity at 1e20 per cm³ changes by 4.4% without the finest mesh of wavevectors, by relaxation times, and by 3.6% if the second neighbours' own force constants come from the strain alone.", "The pure crystal's own force constants and scattering rates were calculated once beforehand, in 392 core-hours, which the runs below leave out.", "VASP prints its BRMIX warning once in a charged cell's first, rough run, since that starts from neutral atoms' density. That one is harmless."], "on r²SCAN": ["Its highest filled level lies only 0.12 eV below the lowest empty one of that spin. The force constants are sensitive to that gap, and phonons may also scatter by exciting the electrons, which is left out."], "on PBEsol": ["Its highest filled level lies only 0.18 eV below the lowest empty one of that spin. The force constants are sensitive to that gap, and phonons may also scatter by exciting the electrons, which is left out."]}, "run_times": ["r²SCAN relaxation in VASP, 3 runs (72 to 256 atoms): 638 to 6,617 s each on 32 vCPUs (AMD EPYC).", "r²SCAN relaxation in VASP (72 atoms): 76 s on 16 vCPUs (AMD EPYC).", "r²SCAN force constants in VASP, 4 runs (72 atoms): 1,156 to 2,885 s each on 16 vCPUs (AMD EPYC).", "the change in the force constants, and the supercell's stability, 4 runs: 1 to 3 s each on 4 vCPUs (AMD EPYC, Intel Xeon).", "r²SCAN force constants in VASP, 4 runs (256 atoms): 2,929 to 7,897 s each on 32 vCPUs (AMD EPYC, Intel Xeon).", "the T-matrix, and the Boltzmann equation in phono3py, 3 runs: 400 to 418 s each on 16 vCPUs (AMD EPYC).", "the scattering's phase shifts, for any resonances, 3 runs: 62 to 93 s each on 16 vCPUs (AMD EPYC, Intel Xeon).", "HSE06 relaxation in VASP (72 atoms): 1,138 s on 16 vCPUs (AMD EPYC).", "HSE06 single point, with the orbitals' phases, in VASP (72 atoms): 255 s on 16 vCPUs (Intel Xeon).", "HSE06 force constants in VASP, 4 runs (72 atoms): 1,542 to 3,819 s each on 16 vCPUs (AMD EPYC).", "PBEsol relaxation in VASP (72 atoms): 228 s on 16 vCPUs (AMD EPYC).", "PBEsol force constants in VASP (72 atoms): 1,913 s on 16 vCPUs (AMD EPYC)."]}